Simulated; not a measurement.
{"film": "amorphous InGaZnO₄ of low density (4.75 g/cm³)", "defect": "an oxygen vacancy", "method": "Plane-wave PAW DFT in VASP 6.6.1, with the potentials In_d, Ga_d_GW, Zn, O and H, at 450 eV, in a periodic amorphous cell of about 72 metal atoms, made self-consistent at the one k-point (¼, ¼, ¼). Each run begins with a rough one in PBEsol, which in a charged cell gives a BRMIX warning, as it starts from neutral atoms. Every run is a single point at a structure that r²SCAN relaxed in our DFT code, in a cell that a learned potential had quenched. A defect's structure is a minimum from a search about one site. It needn't be the lowest there, nor its charge the stable one. The cell has one defect for about 100 O, and a uniform background cancels any charge. Its O are matched to the perfect film's by the least movement, which also names any vacant site, and a distance from the defect is from the nearest of that site and its H. The O K edge is the absorption of X-rays by one O's 1s electron, in the dipole approximation, as the mean of three polarisations. The cell is made self-consistent, without spin, with a whole 1s electron or half of one taken from that O and from the cell, in the meta-GGA r²SCAN or LAK. With that density held, the empty levels are found at four special k-points. A line's energy is its level, plus the cost in total energy of the whole hole in the same functional, plus one constant for each method, which puts crystalline ZnO's highest peak at 537.6 eV, the median of seven published spectra, which span 1.1 eV. Lines are Gaussians, 1 eV wide at half height, and there are no vibrations or excitations of a second electron. Everything is for 528 to 548 eV. The edge is where the cross-section first reaches 0.25 Mb, the mean energy is weighted by it, and a peak is a maximum that stands out by 3% of the highest. An initial-state shift is the depth of r²SCAN's 1s level with no hole, less the mean in the perfect cell. For that, the levels of the half of the atoms that lie furthest from the defect are aligned with the perfect cell's. The O is the hydroxyl's, or at a vacancy the one within 4 Å whose level the vacancy changes most, up or down. It's compared with the O at the same site of the perfect film. A film's spectrum would be the mean over all its O. The initial-state shifts aren't corrected for the charged defect's periodic images or background. In, Ga and Zn count as bonded to O within 2.65, 2.35 and 2.5 Å, and to H within 2.45, 2.2 and 2.25, and H to O within 1.3.", "film's_making": "The film is modelled by 8 cubic, periodic and stoichiometric cells of 168 atoms, with no surface and no hydrogen of their own. A learned potential cooled each from a melt, at 10 K/ps from 1,900 to 700 K, in a swollen box that it then released, which left it less dense, with wider voids. r²SCAN relaxed the cells to zero pressure, though a cube keeps a shear stress of about 1 GPa, and aged them: it put a vacancy (neutral, and +2) or a proton at each O, or a hydride beside each metal atom, relaxed, undid that and relaxed again, and kept any form that was over 0.04 eV lower with no O–O or metal–metal bond. A wider search can still find lower ones. A sputtered or ALD film isn't made so, and its structure may differ.", "known_errors": "At three sites in r²SCAN with a whole hole, a 3×3×3 mesh in place of the four k-points changed the cross-section by 1% on average, and moved the edge and peaks by at most 0.1 eV, though a faint peak can come or go. No larger cell was tried, and no second code has repeated a spectrum.", "lab_check": "Six measured peaks of crystalline β-Ga₂O₃, In₂O₃ and Mg(OH)₂ were compared with our nearest ones. On the scale that we had fixed beforehand, from the highest peaks of ZnO and MgO, r²SCAN's with a whole hole were 1.0 eV off on average, or 30% of the peaks' spacing, which misses our bar of 15%. That matched different peaks of MgO, so after seeing the spectra we set the scale here on ZnO alone. On it the miss is 0.5 eV (15%) with a whole hole in either functional, which is no fresh test. Half a hole does as well on the oxides, but gives no separate first peak in the hydroxide. The heights weren't checked, and we found no measured spectrum of a film like these or of a defect.", "series": "O K edges: oxygen vacancies in amorphous InGaZnO₄ of low density (4.75 g/cm³)", "cell": {"name": "cell 8, site 152", "atoms_with_no_defect": "In24 Ga24 Zn24 O96", "side_Å": 13.98, "film's_density_g/cm³": 4.75}, "charge": "+2", "metals_about_the_vacant_site_in_the_perfect_film": "In2Zn", "atoms_within_4_Å_of_the_defect_or_described_below,_by_their_numbers_in_this_cell,_xyz_in_Å": "the vacant site: 0.00 0.00 0.00; O 86: -2.00 0.56 1.17; In 21: -1.69 1.81 -0.49; Zn 52: -0.91 -0.16 2.39; In 11: 2.53 0.20 -0.85; O 123: 1.43 0.07 -2.52; O 101: 2.42 1.55 0.71; O 73: -1.17 1.33 -2.46; O 76: -0.23 3.14 0.32; Ga 37: -0.42 -0.35 -3.21; Ga 26: -3.49 -0.44 0.65; O 82: 0.44 -0.06 3.60; O 117: -3.49 0.46 -0.90; O 136: -0.52 -2.30 -2.89; O 155: -3.00 -2.18 1.03; In 12: 1.45 3.28 1.55", "about_this_form": ["This form is a minimum in r²SCAN, but not in HSE06. Relaxing it in HSE06 in our DFT code led to another structure, with a move of 0.6 Å and a formation energy about 0.1 eV lower. All values here, HSE06's included, are at r²SCAN's structure.", "The film doesn't go back once this defect is undone, so its changes include a lasting rearrangement."], "O": "atom 136", "is": "the most changed O within 4 Å", "neighbours_(and_how_many_O_each_metal_has)": "Zn at 1.86 Å (3 O), Ga at 1.93 Å (4 O), Ga at 1.98 Å (5 O)", "from_the_defect_Å": 3.73, "in_the_perfect_film": "Zn at 1.83 Å (3 O), Ga at 1.85 Å (4 O), Ga at 2.15 Å (5 O)", "moved_from_there_Å": 1.71, "initial-state_shift_in_r²SCAN_eV": 0.57, "of_which_the_change_from_the_perfect_film_eV": 0.5, "absorption_in_the_perfect_film": {"cross-section_in_Mb_at_every_0.5_eV_from_528_eV": {"r²SCAN, whole hole": "0.00 0.00 0.00 0.00 0.00 0.06 0.23 0.35 0.38 0.57 0.87 1.04 0.93 0.84 0.78 0.65 0.57 0.57 0.62 0.68 0.60 0.56 0.66 0.72 0.69 0.63 0.56 0.45 0.38 0.39 0.43 0.46 0.48 0.46 0.39 0.35 0.34 0.35 0.36 0.37 0.37", "r²SCAN, half a hole": "0.00 0.00 0.00 0.00 0.01 0.04 0.14 0.27 0.41 0.55 0.75 0.89 0.89 0.91 0.97 0.86 0.72 0.70 0.77 0.75 0.64 0.71 0.85 0.89 0.87 0.85 0.73 0.57 0.51 0.49 0.52 0.56 0.58 0.52 0.45 0.43 0.44 0.44 0.45 0.44 0.40", "LAK, whole hole": "0.00 0.00 0.00 0.00 0.02 0.15 0.32 0.33 0.42 0.67 0.90 0.89 0.79 0.73 0.65 0.59 0.60 0.61 0.64 0.65 0.57 0.59 0.69 0.70 0.65 0.59 0.52 0.41 0.39 0.41 0.43 0.45 0.46 0.42 0.35 0.33 0.34 0.35 0.36 0.37 0.35"}, "peaks_in_eV_(and_Mb)": {"r²SCAN, whole hole": "533.5 (1.04), 537.5 (0.68), 539.5 (0.72), 544.1 (0.48)", "r²SCAN, half a hole": "534.9 (0.97), 537.2 (0.79), 539.4 (0.89), 543.8 (0.58)", "LAK, whole hole": "533.2 (0.93), 537.3 (0.66), 539.2 (0.71), 543.9 (0.46)"}, "edge_eV": {"r²SCAN, whole hole": 531.05, "r²SCAN, half a hole": 531.41, "LAK, whole hole": 530.74}, "mean_energy_eV": {"r²SCAN, whole hole": 538.51, "r²SCAN, half a hole": 538.9, "LAK, whole hole": 538.43}}, "absorption_with_the_defect": {"cross-section_in_Mb_at_every_0.5_eV_from_528_eV": {"r²SCAN, whole hole": "0.00 0.00 0.00 0.00 0.00 0.00 0.04 0.14 0.34 0.52 0.63 0.96 1.39 1.58 1.43 1.05 0.60 0.40 0.38 0.39 0.39 0.37 0.41 0.44 0.43 0.44 0.50 0.48 0.42 0.42 0.46 0.46 0.43 0.40 0.40 0.42 0.43 0.45 0.47 0.49 0.47", "r²SCAN, half a hole": "0.00 0.00 0.00 0.00 0.00 0.01 0.04 0.13 0.28 0.38 0.45 0.65 1.03 1.42 1.77 1.69 1.18 0.76 0.60 0.54 0.48 0.48 0.52 0.52 0.50 0.56 0.58 0.51 0.47 0.50 0.54 0.53 0.49 0.47 0.48 0.48 0.49 0.50 0.54 0.54 0.53", "LAK, whole hole": "0.00 0.00 0.00 0.00 0.00 0.01 0.07 0.21 0.42 0.53 0.71 1.05 1.36 1.49 1.31 0.85 0.51 0.42 0.40 0.38 0.36 0.36 0.40 0.41 0.41 0.45 0.48 0.45 0.42 0.43 0.45 0.42 0.39 0.38 0.39 0.41 0.41 0.44 0.47 0.48 0.47"}, "peaks_in_eV_(and_Mb)": {"r²SCAN, whole hole": "534.5 (1.58), 541.1 (0.50), 543.3 (0.47)", "r²SCAN, half a hole": "535.2 (1.82), 540.8 (0.59), 543.1 (0.54)", "LAK, whole hole": "534.5 (1.49), 541.0 (0.48)"}, "edge_eV": {"r²SCAN, whole hole": 531.8, "r²SCAN, half a hole": 531.9, "LAK, whole hole": 531.6}, "mean_energy_eV": {"r²SCAN, whole hole": 538.57, "r²SCAN, half a hole": 538.84, "LAK, whole hole": 538.47}}, "change_from_the_perfect_film_eV": {"edge": {"r²SCAN, whole hole": 0.76, "r²SCAN, half a hole": 0.49, "LAK, whole hole": 0.86}, "mean energy": {"r²SCAN, whole hole": 0.07, "r²SCAN, half a hole": -0.06, "LAK, whole hole": 0.04}}, "run_times": ["r²SCAN ground state, with core levels and field gradients, in VASP, 2 runs (167 to 168 atoms): 868 to 1,202 s each on 16 vCPUs (AMD EPYC).", "r²SCAN single point with a core hole, and its absorption at that density, in VASP, 2 runs (167 to 168 atoms): 3,214 to 3,621 s each on 16 vCPUs (AMD EPYC, Intel Xeon).", "r²SCAN single point with half a core hole, and its absorption at that density, in VASP, 2 runs (167 to 168 atoms): 3,512 to 3,585 s each on 16 vCPUs (AMD EPYC).", "LAK single point with a core hole, and its absorption at that density, in VASP, 2 runs (167 to 168 atoms): 2,869 to 2,993 s each on 16 vCPUs (Intel Xeon).", "LAK ground state, with core levels and field gradients, in VASP, 2 runs (167 to 168 atoms): 746 to 1,357 s each on 16 vCPUs (AMD EPYC)."]}